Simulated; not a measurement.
{"formula": "Ba2MgFeO6", "space_group": "Fm-3m", "property": "magnetic ordering temperature, exchange couplings and magnons", "method": {"name": "r²SCAN linear response, with a classical Monte Carlo", "program": "The DFT code and UppASD 6.0.2"}, "notes": ["The spins are turned slightly, with all the electrons free to relax, and the energy is mapped on E = −Σ J e·e over pairs of unit vectors, so a positive J favours parallel spins.", "The response leaves out the U with which the crystal was relaxed.", "The Curie–Weiss temperature is much rougher than an ordering temperature, and can have the wrong sign where couplings compete.", "A coupling's neighbours are the number of such pairs that an atom of its first site has, on average.", "The remaining notes are on the crystal's structure and ground state.", "r²SCAN+U can choose the wrong magnetic order, or give one to a crystal that really has none."], "caution": "Some of these results are doubtful; see the notes after them.", "values": {"curie_temperature_K": 159, "mean_field_temperature_K": 178, "curie_weiss_temperature_K": 178, "model_keeps_the_order": true, "magnon_bandwidth_meV": 26, "spin_wave_stiffness_meV_Å2": 221, "exchange_stiffness_pJ_per_m": 2.8, "mean_spins_with_what_they_induce_μB": {"Fe": 4.0}, "chief_couplings": [{"pair": "Fe–Fe", "distance_Å": 5.64, "neighbours": 12, "J_meV": 2.4}, {"pair": "Fe–Fe", "distance_Å": 7.98, "neighbours": 6, "J_meV": 1.19}, {"pair": "Fe–Fe", "distance_Å": 9.77, "neighbours": 24, "J_meV": 0.22}, {"pair": "Fe–Fe", "distance_Å": 11.28, "neighbours": 12, "J_meV": 0.19}]}, "structure": {"cell": {"a": 7.975}, "sites": [["Ba", "8c", 0.25, 0.25, 0.25], ["Mg", "4a", 0, 0, 0], ["Fe", "4b", 0.5, 0.5, 0.5], ["O", "24e", 0.2655, 0, 0]], "relaxed_in": "r²SCAN+U (U = 2.5 eV on Fe)", "starting_structure": "a calculated one from the Alexandria database"}, "ground_state": {"method": "r²SCAN+U", "program": "dft", "energy_above_hull_meV_per_atom": 100, "magnetic_order": "ferromagnetic"}, "notes_on_the_results": {"notes": ["An oxide or a halide without a gap is often a false metal, whose couplings can be far from the real crystal's.", "In this calculation it is a metal. The moment on O (0.26 μB) counts as induced, and not as a spin. Induced moments are by Hirshfeld's partitioning.", "All of one atom's couplings add up to: Fe +46.0 meV. The model fades them out between 12 and 24 Å, and each sum is of the faded ones, though the chief couplings are given whole.", "In the model this order is stable against every small turn, so no spiral, canting or other order lies lower.", "The magnons are from linear spin-wave theory without anisotropy. The higher magnons would be broadened by the electrons' spin flips.", "The response is on a k-mesh of 729 points, with a smearing of 0.1 eV.", "A metal's distant couplings converge slowly. In our test on 142 metals of up to 16 atoms, by the force theorem, a k-mesh 1.5 times as fine, with the couplings faded out by 36 Å, changed the mean-field temperature by a median 1%. It changed those stiffnesses and magnon speeds that we would give as values by a median 3%, and one in ten by over 14%, and it reversed the order's stability against small turns in 9 of the metals.", "The remaining notes are on the crystal's structure and ground state.", "The Fe ions lie on a symmetry axis and, by a rough count from the net moment, may have their d level partly filled. Uniform strains that split it led to no clearly lower state, but no run started from a Jahn–Teller distortion that alternates from ion to ion. So r²SCAN+U could have missed a gap that needs such a distortion, or an order of the orbitals or charges.", "The crystal comes out as a metal with its U, which suits insulators: a U favours moments, and an order of charges or orbitals that would open a gap can be missed."]}, "run_times": {"this_property": ["r²SCAN single point (10 atoms, 5×5×5 k-mesh, spin-polarised, light settings): 14 s on 4 vCPUs (Intel Xeon).", "r²SCAN single point with exchange couplings (10 atoms, 9×9×9 k-mesh, spin-polarised): 3.5 min on 4 vCPUs (Intel Xeon).", "UppASD, classical Heisenberg Monte Carlo temperature scan with the model's ground state and spin waves (1 spin and 229 couplings per cell, supercells of some thousands of spins): 2.9 min on 2 vCPUs (Intel Xeon).", "Together these used 21 vCPU-minutes."]}}